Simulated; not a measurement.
{"formula": "C16H36N4NiO4P2S4", "space_group": "P-1", "property": "electric field gradients and quadrupole couplings", "method": {"name": "r²SCAN+rVV10", "program": "our DFT code", "known_error": "In our tests on 74 crystals, 83 quadrupole couplings of various elements lay typically 10% from the measured ones, and within 25% four times in five, though small ones can be far off."}, "notes": ["The gradients are for atoms at rest. Vzz is the tensor's principal value of largest size. A coupling is the size of eQVzz/h, for the isotope's tabulated quadrupole moment Q (Stone, IAEA, INDC(NDS)-0833, 2021). A site's number counts its element's sites in the structure's order.", "The gradient at Ni is less sure than the known error says. In our repeats of gradients over 0.3 × 10²¹ V/m² that passed our other checks, our DFT code's and VASP's sizes differed by over a quarter at 17 of 48 sites of Ni and 12 of 44 of Ir, against 4% of all others.", "Our tests had no ²H, and no ¹⁴N in a molecule. Where water or a CH₃, NH₃ or NH₄ group turns, a measured coupling is an average, and can be far smaller."], "caution": "Some of these results are doubtful; see the notes after them.", "structure": {"cell": {"a": 8.538, "b": 8.676, "c": 9.482, "alpha": 93.85, "beta": 90.23, "gamma": 110.48}, "sites": [["N", "2i", 0.1009, 0.5876, 0.2229], ["N", "2i", 0.2197, 0.8616, 0.2792], ["H", "2i", 0.0361, 0.4925, 0.1534], ["H", "2i", 0.1284, 0.015, 0.5139], ["H", "2i", 0.1473, 0.6003, 0.4419], ["H", "2i", 0.1573, 0.4224, 0.3413], ["H", "2i", 0.1672, 0.3101, 0.5514], ["H", "2i", 0.1842, 0.2326, 0.7164], ["H", "2i", 0.2639, 0.723, 0.8436], ["H", "2i", 0.2759, 0.5229, 0.8344], ["H", "2i", 0.2891, 0.9905, 0.727], ["H", "2i", 0.3222, 0.6165, 0.3374], ["H", "2i", 0.3539, 0.9118, 0.5691], ["H", "2i", 0.3465, 0.6503, 0.6917], ["H", "2i", 0.3673, 0.3519, 0.6319], ["H", "2i", 0.3643, 0.2335, 0.9189], ["H", "2i", 0.4101, 0.3494, 0.1638], ["H", "2i", 0.4458, 0.807, 0.0765], ["H", "2i", 0.4775, 0.1072, 0.649], ["H", "2i", 0.4404, 0.6004, 0.0701], ["Ni", "1a", 0, 0, 0], ["C", "2i", 0.1207, 0.7421, 0.1931], ["C", "2i", 0.1869, 0.555, 0.343], ["C", "2i", 0.2422, 0.2592, 0.6142], ["C", "2i", 0.2534, 0.1035, 0.542], ["C", "2i", 0.3495, 0.0233, 0.6266], ["C", "2i", 0.3387, 0.6496, 0.8065], ["C", "2i", 0.4894, 0.2817, 0.1232], ["C", "2i", 0.4915, 0.2765, 0.9637], ["P", "2i", 0.2634, 0.0538, 0.2642], ["O", "2i", 0.3421, 0.149, 0.409], ["O", "2i", 0.411, 0.1098, 0.1595], ["S", "2i", 0.0098, 0.7561, 0.041], ["S", "2i", 0.0683, 0.1203, 0.2139]], "relaxed_in": "r²SCAN+rVV10", "starting_structure": "a measured one from the Crystallography Open Database"}, "values": {"sites": {"N1": {"Vzz_1e21_V_per_m2": -8.25, "asymmetry": 0.25, "Vzz_axis": "at 88° to the line to its nearest atom, an H", "isotope": "14N", "quadrupole_coupling_size_MHz": 4.08, "highest_NQR_line_MHz": 3.32}, "N2": {"Vzz_1e21_V_per_m2": 5.61, "asymmetry": 0.53, "Vzz_axis": "at 25° to its shortest bond (to C)", "isotope": "14N", "quadrupole_coupling_size_MHz": 2.78, "highest_NQR_line_MHz": 2.45}, "H1": {"Vzz_1e21_V_per_m2": 3.47, "asymmetry": 0.2, "isotope": "2H", "quadrupole_coupling_size_MHz": 0.24, "highest_NQR_line_MHz": 0.192}, "H2": {"Vzz_1e21_V_per_m2": 2.64, "asymmetry": 0.08, "isotope": "2H", "quadrupole_coupling_size_MHz": 0.183, "highest_NQR_line_MHz": 0.141}, "H3": {"Vzz_1e21_V_per_m2": 2.75, "asymmetry": 0.07, "isotope": "2H", "quadrupole_coupling_size_MHz": 0.19, "highest_NQR_line_MHz": 0.146}, "H4": {"Vzz_1e21_V_per_m2": 2.75, "asymmetry": 0.07, "isotope": "2H", "quadrupole_coupling_size_MHz": 0.19, "highest_NQR_line_MHz": 0.146}, "H5": {"Vzz_1e21_V_per_m2": 2.83, "asymmetry": 0.03, "isotope": "2H", "quadrupole_coupling_size_MHz": 0.196, "highest_NQR_line_MHz": 0.148}, "H6": {"Vzz_1e21_V_per_m2": 2.74, "asymmetry": 0.02, "isotope": "2H", "quadrupole_coupling_size_MHz": 0.189, "highest_NQR_line_MHz": 0.143}, "H7": {"Vzz_1e21_V_per_m2": 2.74, "asymmetry": 0.04, "isotope": "2H", "quadrupole_coupling_size_MHz": 0.189, "highest_NQR_line_MHz": 0.143}, "H8": {"Vzz_1e21_V_per_m2": 2.75, "asymmetry": 0.03, "isotope": "2H", "quadrupole_coupling_size_MHz": 0.19, "highest_NQR_line_MHz": 0.144}, "H9": {"Vzz_1e21_V_per_m2": 2.81, "asymmetry": 0.03, "isotope": "2H", "quadrupole_coupling_size_MHz": 0.194, "highest_NQR_line_MHz": 0.147}, "H10": {"Vzz_1e21_V_per_m2": 2.75, "asymmetry": 0.07, "isotope": "2H", "quadrupole_coupling_size_MHz": 0.19, "highest_NQR_line_MHz": 0.146}, "H11": {"Vzz_1e21_V_per_m2": 2.82, "asymmetry": 0.02, "isotope": "2H", "quadrupole_coupling_size_MHz": 0.195, "highest_NQR_line_MHz": 0.147}, "H12": {"Vzz_1e21_V_per_m2": 2.82, "asymmetry": 0.03, "isotope": "2H", "quadrupole_coupling_size_MHz": 0.195, "highest_NQR_line_MHz": 0.147}, "H13": {"Vzz_1e21_V_per_m2": 2.81, "asymmetry": 0.03, "isotope": "2H", "quadrupole_coupling_size_MHz": 0.194, "highest_NQR_line_MHz": 0.147}, "H14": {"Vzz_1e21_V_per_m2": 2.78, "asymmetry": 0.03, "isotope": "2H", "quadrupole_coupling_size_MHz": 0.192, "highest_NQR_line_MHz": 0.145}, "H15": {"Vzz_1e21_V_per_m2": 2.6, "asymmetry": 0.09, "isotope": "2H", "quadrupole_coupling_size_MHz": 0.18, "highest_NQR_line_MHz": 0.139}, "H16": {"Vzz_1e21_V_per_m2": 2.75, "asymmetry": 0.03, "isotope": "2H", "quadrupole_coupling_size_MHz": 0.19, "highest_NQR_line_MHz": 0.144}, "H17": {"Vzz_1e21_V_per_m2": 2.75, "asymmetry": 0.03, "isotope": "2H", "quadrupole_coupling_size_MHz": 0.19, "highest_NQR_line_MHz": 0.144}, "H18": {"Vzz_1e21_V_per_m2": 2.83, "asymmetry": 0.03, "isotope": "2H", "quadrupole_coupling_size_MHz": 0.195, "highest_NQR_line_MHz": 0.148}, "Ni": {"Vzz_1e21_V_per_m2": -17.8, "asymmetry": 0.11, "isotope": "61Ni", "quadrupole_coupling_size_MHz": 69.9, "highest_NQR_line_MHz": 35.0}, "C1": {"Vzz_1e21_V_per_m2": 2.65, "asymmetry": 0.15}, "C2": {"Vzz_1e21_V_per_m2": 3.21, "asymmetry": 0.2}, "C3": {"Vzz_1e21_V_per_m2": 0.61, "asymmetry": 0.72}, "C4": {"Vzz_1e21_V_per_m2": 5.49, "asymmetry": 0.06}, "C5": {"Vzz_1e21_V_per_m2": 0.76, "asymmetry": 0.05}, "C6": {"Vzz_1e21_V_per_m2": 0.73, "asymmetry": 0.24}, "C7": {"Vzz_1e21_V_per_m2": 5.33, "asymmetry": 0.04}, "C8": {"Vzz_1e21_V_per_m2": 0.7, "asymmetry": 0.49}, "P": {"Vzz_1e21_V_per_m2": -3.52, "asymmetry": 0.93}, "O1": {"Vzz_1e21_V_per_m2": 14.7, "asymmetry": 0.74, "isotope": "17O", "quadrupole_coupling_size_MHz": 9.13, "highest_NQR_line_MHz": 2.52}, "O2": {"Vzz_1e21_V_per_m2": 15.0, "asymmetry": 0.67, "isotope": "17O", "quadrupole_coupling_size_MHz": 9.25, "highest_NQR_line_MHz": 2.59}, "S1": {"Vzz_1e21_V_per_m2": 19.0, "asymmetry": 0.45, "isotope": "33S", "quadrupole_coupling_size_MHz": 31.9, "highest_NQR_line_MHz": 16.5}, "S2": {"Vzz_1e21_V_per_m2": 14.7, "asymmetry": 0.99, "isotope": "33S", "quadrupole_coupling_size_MHz": 24.6, "highest_NQR_line_MHz": 14.2}}}, "ground_state": {"method": "r²SCAN+rVV10", "program": "our DFT code", "energy_above_hull_meV_per_atom": 133, "magnetic_order": "none"}, "notes_on_the_results": {"notes": ["By Löwdin's projections, N1's p orbital along the axis of Vzz holds 1.61 electrons, and the two across it 1.22 each on average; N2's p orbital along the axis of Vzz holds 1.21 electrons, and the two across it 1.53 each on average. These counts move charge from anions to cations, so they compare only between sites with like neighbours, and to about 0.03 electron. In our tests such counts followed large changes of a gradient, but not always those of about 10%.", "Where the asymmetry is near 1, Vzz's sign and axis say little.", "The remaining notes are on the crystal's structure and ground state.", "In our tests on crystals of molecules, so narrow a gap in r²SCAN+rVV10 was typically 40 to 50% narrower than HSE06's."]}, "run_times": {"this_property": ["Our DFT code, r²SCAN+rVV10 single point with electric field gradients (67 atoms, 64 k-points): 37 s on 16 vCPUs (AMD EPYC).", "Our DFT code, r²SCAN+rVV10 single point (67 atoms, 64 k-points): 44 s on 16 vCPUs (AMD EPYC).", "Together these used 22 vCPU-minutes."]}}